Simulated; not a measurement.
{"formula": "Hf5ZrIn6", "space_group": "Cmmm", "property": "optical response and colour of a metal", "method": {"name": "r²SCAN", "program": "dft", "known_error": "In our tests on 21 metals, its reflectance near 633 nm missed the measured one by 4 percentage points in the median, but by 19 to 28 in copper, TiN and AuAl₂, and in an earlier test by 38 in VN."}, "notes": ["The spectrum is that of independent particles, without local fields or spin–orbit coupling. The free electrons' damping isn't calculated, but taken as 0.1 eV. The transitions between bands are smeared by 0.1 eV, and their lifetimes, which would smooth peaks and dips, are left out.", "A reflectance is a flat surface's at normal incidence, and the colour is that of its mirror reflection in daylight. They and ε are means over polarisations. The film is free-standing and has that mean ε, and the sunlight is AM1.5G. The sphere is far smaller than the wavelength, and a value for a range is a mean over photon energy.", "The lowest plasmon is taken as the first energy at which ε₁ rises through zero with an ε₂ under 2, or under 5 if that zero is sharp. The strongest peak of energy loss can lie far higher. Over 8 eV ε₁ often grazes zero, so the plasmon can be many eV wide, and another zero could have counted. Its energy hasn't been tested against measurement."], "values": {"unscreened_plasma_energy_of_free_electrons_eV": 5.05, "least_unscreened_plasma_energy_over_polarisations_eV": 4.08, "polarisation_of_plasmon_and_onset": "along a", "lowest_plasmon_eV": 14.14, "interband_onset_eV": null, "reflectance_percent": {"450 nm": 45, "550 nm": 48, "633 nm": 49, "650 nm": 49}, "permittivity_at_633_nm": {"ε1": 4.2, "ε2": 18}, "interband_ε2": {"0.5 eV": 25, "0.75 eV": 19, "1 eV": 12, "1.25 eV": 13, "1.5 eV": 19, "2 eV": 18, "3 eV": 16, "5 eV": 12}, "colour_CIELAB": {"L*": 75, "a*": 1, "b*": 3, "C*": 3}, "sunlight_absorbed_by_an_opaque_piece_percent": 47, "daylight_through_a_10_nm_film_percent": 27, "width_of_hyperbolic_range_eV": 0.0, "absorption_of_a_small_sphere_in_water_um2_per_um3": {"400 to 700 nm": 14, "700 to 1350 nm": 6.9}, "mean_interband_ε2_from_800_to_2500_nm": 17}, "structure": {"cell": {"a": 4.394, "b": 13.188, "c": 8.88}, "sites": [["Hf", "2a", 0, 0, 0], ["Hf", "4i", 0, 0.3333, 0], ["Hf", "4j", 0, 0.3321, 0.5], ["Zr", "2d", 0, 0, 0.5], ["In", "4l", 0, 0.5, 0.2493], ["In", "8n", 0, 0.1669, 0.2492]], "relaxed_in": "r²SCAN", "starting_structure": "a calculated one from the Alexandria database"}, "ground_state": {"method": "r²SCAN", "program": "dft", "energy_above_hull_meV_per_atom": 0, "magnetic_order": "none"}, "notes_on_the_results": {"notes": ["The free electrons' plasma energy is 5.05 eV (5.6 along a, 5.4 along b and 4.1 along c). The plasmon is given for light polarised along a, where the crystal conducts best. That polarisation's ε₁ first rises through zero at 1.32 eV, but with an ε₂ of 15 that is too damped to count as a plasmon. The lowest zero that is sharp, or has little loss, is the plasmon at 14.14 eV.", "Up to 8 eV, the mean ε₂ of the transitions between bands has a local peak of 19 at 1.6 eV. For light polarised along a, the ε₂ of the transitions between bands is already over 1 at 0.3 eV, the lowest energy that is looked at, so no onset is given. A clear window, in which it stays under 1 just above the plasmon, is looked for only where the plasmon lies under 5 eV.", "The absorption of a small sphere of it in water has no strong, clear peak between 0.5 and 5 eV, but rises to 43 μm² per μm³ by 5 eV. The sphere's plasmon needs ε₁ near −3.5 and a small ε₂.", "From 4.08 eV to 5.36 eV, ε₁ is negative for one polarisation and positive for another, and that is the widest of several such stretches. But to count as hyperbolic it has to be larger in size than ε₂ in both, and no such range is 0.05 eV wide. Within that stretch it comes nearest at 4.83 eV, where ε is −3.1 + 13i along a, −3.1 + 13i along b and 2.3 + 9.8i along c."]}, "run_times": {"this_property": ["r²SCAN single point with independent-particle optics (12 atoms, 240 k-points, 60-point k-mesh for the optics, 215 bands, k·p interpolation between the k-points): 6.2 min on 4 vCPUs (AMD EPYC)."]}}